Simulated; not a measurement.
{"formula": "C12H23BrO3", "space_group": "P-1", "property": "orbital make-up of the electronic states", "method": {"name": "r²SCAN+rVV10, with Löwdin's projections of the states", "program": "our DFT code", "known_error": "In our tests on 61 crystals, our DFT code and VASP agreed within 0.05 eV on a centre and 1 point on a share nine times in ten, but another choice of orbitals often changes a share by 10 to 60% of itself, and typically moves a centre by 0.1 eV, or by 0.3 for an early metal's d and 0.7 for a metal's p."}, "notes": ["Our DFT code projects the states on free atoms' orbitals, made orthogonal by Löwdin's method, and our own script averages over energy, so counts and shares are approximate.", "A shell's centre is the mean energy of the middle 80% of its filled states, over all its element's atoms, and its marks are the means around their 10% and 90% points. Its count includes its share of the bonds, so a formally empty shell has one too.", "What a shell has below the lowest energy that is counted, as in the 2s bands of N, O and F, is left out, so its count can be short.", "Energies are from the valence-band top, and states are counted down to −12 eV. A shell may have gaps between its marks, so its centre is a mean and needn't be a level. Weight in a distant band can pull a mark far out, and the centre too.", "The shares of the highest filled and the lowest empty state are means over any states that are degenerate with them. Those within 0.3 eV can differ, since a flatter band nearby can outweigh that state.", "The rest of the states lies in shells that aren't named, such as most elements' outer s, or in no orbital, as between the atoms.", "These states are calculated without spin–orbit coupling, which would split Br 4p.", "The remaining notes are on the crystal's structure and ground state.", "In a crystal of molecules, the gap in r²SCAN+rVV10 was typically 35 to 45% narrower than by G₀W₀ in our tests."], "structure": {"cell": {"a": 5.154, "b": 8.152, "c": 16.453, "alpha": 87.32, "beta": 84.3, "gamma": 73.34}, "sites": [["C", "2i", 0.015, 0.4286, 0.3682], ["C", "2i", 0.0462, 0.444, 0.7029], ["C", "2i", 0.0424, 0.7351, 0.0772], ["C", "2i", 0.0481, 0.0545, 0.8023], ["C", "2i", 0.0572, 0.2452, 0.3448], ["C", "2i", 0.0786, 0.4071, 0.8888], ["C", "2i", 0.0949, 0.259, 0.6783], ["C", "2i", 0.102, 0.4486, 0.1602], ["C", "2i", 0.0901, 0.1183, 0.4163], ["C", "2i", 0.1581, 0.8245, 0.1387], ["C", "2i", 0.2344, 0.121, 0.739], ["C", "2i", 0.3703, 0.358, 0.1143], ["H", "2i", -0.0121, 0.3548, 0.1767], ["H", "2i", 0.0826, 0.8431, 0.5376], ["H", "2i", 0.0722, 0.0074, 0.2304], ["H", "2i", 0.1009, 0.7579, 0.3336], ["H", "2i", 0.1248, 0.7549, 0.6847], ["H", "2i", 0.1008, -0.0093, 0.3962], ["H", "2i", 0.1358, 0.4644, 0.9406], ["H", "2i", 0.1429, 0.5334, 0.5817], ["H", "2i", 0.1745, 0.9538, 0.8395], ["H", "2i", 0.2124, 0.6812, 0.0316], ["H", "2i", 0.2197, 0.2426, 0.6197], ["H", "2i", 0.2358, 0.4581, 0.7233], ["H", "2i", 0.2088, 1.0002, 0.0553], ["H", "2i", 0.2299, 0.2087, 0.2985], ["H", "2i", 0.2682, 0.351, 0.8513], ["H", "2i", 0.275, 0.1093, 0.4455], ["H", "2i", 0.2992, 0.7262, 0.1727], ["H", "2i", 0.3359, 0.1251, 0.9383], ["H", "2i", 0.3373, 0.3039, 0.0581], ["H", "2i", 0.3521, 0.0093, 0.7036], ["H", "2i", 0.3859, 0.1624, 0.7683], ["H", "2i", 0.4829, 0.2535, 0.1521], ["H", "2i", 0.4939, 0.4458, 0.0995], ["O", "2i", 0.1532, 0.1417, 0.9666], ["O", "2i", 0.1675, 0.5098, 0.2335], ["O", "2i", 0.3183, 0.9227, 0.0943], ["Br", "2i", 0.3419, 0.4472, 0.4182]], "relaxed_in": "r²SCAN+rVV10", "starting_structure": "a measured one from the Crystallography Open Database"}, "values": {"filled_shells": {"C 2p": {"electrons_per_atom": 2.9, "centre_eV": -4.36, "lower_mark_eV": -8.2, "upper_mark_eV": -1.7}, "H 1s": {"electrons_per_atom": 0.7, "centre_eV": -4.6, "lower_mark_eV": -9.6, "upper_mark_eV": -1.8}, "O 2p": {"electrons_per_atom": 4.7, "centre_eV": -3.27, "lower_mark_eV": -8.1, "upper_mark_eV": -0.2}, "Br 4p": {"electrons_per_atom": 5.1, "centre_eV": -1.33, "lower_mark_eV": -4.3, "upper_mark_eV": -0.6}}, "shares_within_0.3_eV_of_the_valence_band_top_percent": {"O 2p": 60, "C 2p": 25, "H 1s": 7, "Br 4p": 5, "the rest": 3}, "shares_within_0.3_eV_of_the_conduction_band_bottom_percent": {"C 2p": 40, "Br 4p": 27, "H 1s": 9, "the rest": 23}, "shares_of_the_highest_filled_state_percent": {"O 2p": 69, "C 2p": 23, "H 1s": 4, "Br 4p": 1, "the rest": 2}, "shares_of_the_lowest_empty_state_percent": {"C 2p": 41, "Br 4p": 27, "H 1s": 9, "the rest": 23}}, "ground_state": {"method": "r²SCAN+rVV10", "program": "our DFT code", "energy_above_hull_meV_per_atom": 125, "magnetic_order": "none"}, "run_times": {"this_property": ["Our DFT code, r²SCAN+rVV10 single point with density of states (78 atoms, 60 k-points, 308-point k-mesh for the density of states): 2.1 min on 16 vCPUs (AMD EPYC)."]}}